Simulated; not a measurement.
{"formula": "Sc3Zr2Bi3", "space_group": "P6_3/mcm", "property": "orbital make-up of the electronic states", "method": {"name": "r²SCAN, with Löwdin's projections of the states", "program": "our DFT code", "known_error": "In our tests on 61 crystals, our DFT code and VASP agreed within 0.05 eV on a centre and 1 point on a share nine times in ten, but another choice of orbitals often changes a share by 10 to 60% of itself, and typically moves a centre by 0.1 eV, or by 0.3 for an early metal's d and 0.7 for a metal's p."}, "notes": ["Our DFT code projects the states on free atoms' orbitals, made orthogonal by Löwdin's method, and our own script averages over energy, so counts and shares are approximate.", "A shell's centre is the mean energy of the middle 80% of its filled states, over all its element's atoms, and its marks are the means around their 10% and 90% points. Its count includes its share of the bonds, so a formally empty shell has one too.", "Energies are from the Fermi level, and states are counted down to −17 eV. A shell may have gaps between its marks, so its centre is a mean and needn't be a level. Weight in a distant band can pull a mark far out, and the centre too.", "Densities of states are of both spins, and are converged to about 5%, except beside narrow peaks and in dips. Those at the Fermi level are averaged over about 0.1 eV, so beside a steep edge they take in its tail.", "The rest of the states lies in shells that aren't named, such as most elements' outer s, or in no orbital, as between the atoms. Most metals' empty p shells aren't projected on, so their neighbours' counts and shares take in part of that weight.", "The d shell of Sc is wide enough to take in part of the neighbours' states, so its weight in the filled states and at the Fermi level can be too high.", "These states are calculated without spin–orbit coupling, which would split Bi 6p."], "values": {"filled_shells": {"Sc 3d": {"electrons_per_atom": 1.9, "centre_eV": -1.5, "lower_mark_eV": -5.1, "upper_mark_eV": -0.3}, "Zr 4d": {"electrons_per_atom": 3.3, "centre_eV": -1.83, "lower_mark_eV": -5.4, "upper_mark_eV": -0.3}, "Bi 6s": {"electrons_per_atom": 1.6, "centre_eV": -11.8, "lower_mark_eV": -12.4, "upper_mark_eV": -10.1}, "Bi 6p": {"electrons_per_atom": 3.8, "centre_eV": -3.5, "lower_mark_eV": -5.1, "upper_mark_eV": -1.9}}, "states_at_the_fermi_level_per_eV_per_atom": 0.46, "mean_states_per_eV_per_atom_in_ranges_from_the_fermi_level": {"−1.5 to 0 eV": 0.66, "−0.3 to 0 eV": 0.6, "0 to 0.3 eV": 0.52, "0 to 1.5 eV": 0.78}, "shares_at_the_fermi_level_percent": {"Sc 3d": 43, "Zr 4d": 42, "Bi 6p": 6, "Bi 6s": 1, "the rest": 8}, "states_at_the_fermi_level_per_eV_per_atom_of_its_element": {"Sc 3d": 0.52, "Zr 4d": 0.78, "Bi 6s": 0.007, "Bi 6p": 0.073}}, "structure": {"cell": {"a": 8.695, "c": 5.924}, "sites": [["Sc", "6g", 0.2564, 0, 0.25], ["Zr", "4d", "1/3", "2/3", 0], ["Bi", "6g", 0.6195, 0, 0.25]], "relaxed_in": "r²SCAN", "starting_structure": "a calculated one from the Alexandria database"}, "ground_state": {"method": "r²SCAN", "program": "our DFT code", "energy_above_hull_meV_per_atom": 36, "magnetic_order": "none"}, "notes_on_the_results": {"notes": ["Within 1.5 eV of the Fermi level the density of states, per eV and atom and averaged over about 0.1 eV, is highest (1.10) at +0.75 eV. Within 1.5 eV of the Fermi level it is lowest (0.13) at the lower end of that range."]}, "run_times": {"this_property": ["Our DFT code, r²SCAN single point with density of states (16 atoms, 150 k-points, 891-point k-mesh for the density of states): 29 s on 16 vCPUs (AMD EPYC)."]}}